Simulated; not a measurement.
{"step": "SiBr4* → SiBr3* + Br*", "covered_by": "Si*, 16 in the cell, or 11.8 a nm²", "face": "Mo₃Si(110)", "about": "Part of a network of reactions for the thermal atomic layer deposition of Mo3Si on itself. The slab was cut from the crystal at rev-vdW-DF2's lattice (a = 4.891 Å), and is 6.7 Å thick, with its lowest 44% of atoms held and Si outermost. In rev-vdW-DF2 it had the lowest surface energy of 15 endings of 5 low-index faces that aren't polar, each in its smallest cell, at chemical potentials midway between those of the film's equilibria with its two neighbouring solids. In rev-vdW-DF2's tests of this slab with Cl, CO and an adatom, a finer k-mesh than the energies' moved an energy of adsorption by up to 0.008 eV (0.5%), a wider cell (where the site was the same) by 0.005 eV (0.3%), and more held layers by 0.05 eV (3.1%), where the percentages are of those energies' mean size.", "method": "Plane-wave PAW DFT in our DFT code. rev-vdW-DF2 made the structures and vibrations, from starts that learned potentials proposed, and r²SCAN+rVV10, optB88-vdW and RPBE are single points on those structures. optB88-vdW is close kin to rev-vdW-DF2, so their agreement shows little. RPBE has no dispersion, so it binds large fragments too weakly, to the slab and to each other. A star marks what is adsorbed. Energies are electronic, with no zero-point energy unless they say so. PET-MAD ran with D3 dispersion. The slab is Mo48Si24, with its lowest 32 atoms held, in a cell of 1.35 nm² by 27.5 Å, with a dipole correction. Its k-mesh is 2×2 shifted for structures and 3×3 shifted for energies, which are extrapolated from a Gaussian smearing of 0.2 eV. Each energy had a search for lower electronic states. rev-vdW-DF2's also tested for a magnet, and the other methods have spin only where it found one. In a bond or a structure the slab's atoms are marked (s) and the layer's (l), and z is from the slab's highest atom under the layer alone. Atoms count as bonded within 1.22 times the sum of their covalent radii plus 0.1 Å, and hollows of different stacking aren't told apart. Wavenumbers are with the slab held still, so by the reduced mass the stretch of a bond to one of its atoms is too low, by up to about half where that atom is much the lighter. The layer is held still too, so the stretch of a heavy atom's bond to one of its light atoms can be several times too low. The layer serves as the surface. Its atoms stay near their places in the lowest arrangement found in which all touch the slab, and none of the slab's moves by over about 1.8 Å. Each energy is taken against that layer alone. Whatever the equation names is added to the whole layer. Whether such a layer would form, or last at a process's temperature, isn't tested here. Each reactant and product is at its lowest found, in a cell of its own with the whole layer. But SiBr4* was sought by landing the free molecule, so a lower form may lie behind a barrier. A path may pass through such a form, and the values still count from the given one.", "the_layer_alone_in_rev-vdW-DF2": {"copies_by_their_bonds": {"Si to 2 Mo and 2 Si": 10, "Si to 3 Mo and 2 Si": 4, "Si to 1 Mo and 1 Si": 2}, "contacts_of_bonding_length_between_copies": {"Si–Si": 18}}, "search": "The learned potential PET-MAD began 18 scans and 40 guesses with the bonds half made, and refined the lowest. DFT tried 2 of its lowest paths, and a lower one may exist. Moves between sites are taken to be faster than the step.", "known_errors": ["Against 15 barriers of small molecules on Ru, Rh, Ir and NiAl, derived from measurements (three are those of functionals that match molecular beams, one of them RPBE), the mean absolute error was 0.41 eV (46% of the mean size) in rev-vdW-DF2, 0.50 (55%) in r²SCAN+rVV10, 0.35 (39%) in optB88-vdW and 0.16 (18%) in RPBE. On average rev-vdW-DF2 put the 7 from the gas 0.56 eV (77%) too low, the 5 splittings on the surface 0.29 eV (31%) too low and the 3 recombinations 0.28 eV (22%) too high. In rev-vdW-DF2, 29 differences between them of over 0.2 eV (0.87 on average) were 58% off, and 86% had the right sign. So rev-vdW-DF2 missed our pass mark (0.2 eV and 25%, with differences under 50% off and 85% right in sign). RPBE met it. Trends between faces are barely tested. No measured case had a halogen, a precursor or a large ligand, or was on Mo or a silicide.", "That check is of clean faces. Among spectators only two values were checked, water's binding among O on Ru and CO's barrier to burning among O on Rh (with 0.44 of a layer, against the measured 0.5), and the mean absolute error was 0.18 eV (20% of the mean size) in rev-vdW-DF2, 0.33 (37%) in r²SCAN+rVV10, 0.18 (21%) in optB88-vdW and 0.27 (30%) in RPBE. These are too few for a pass.", "A lower arrangement may exist. A fragment that is no step's reactant has seldom had such a start.", "Of 161 random states and tops on covered faces, a search twice as long from another seed found one lower by over 0.1 eV for 29 (18%), by 1.12 eV at most, and only a higher one for 25. It found one for 1 of the 2 that had none.", "In 14 random cases with no spin in the narrower cells, VASP's r²SCAN+rVV10 gave the saddles' heights over their two ends within 0.008 eV of this program's on average (1.0% of their mean size), and 0.04 eV at worst."], "outcome": "The top is a saddle that was converged on DFT's forces, with a negative curvature along its mode. DFT relaxations from its two sides gave the structures before and after it. Those could stop at 0.05 eV/Å, so either may be a shelf and no true minimum. The saddle's mode hardly changes the reacting Si–Br distance, so it's mainly another motion, such as a turn, a slide or an approach to the slab.", "top_above_the_reactants_eV": {"covered": {"rev-vdW-DF2": 0.39, "r²SCAN+rVV10": 0.47, "optB88-vdW": 0.43, "RPBE": 0.47, "range": "0.08 eV, 18% of their mean size (0.08 eV without RPBE)"}, "clean": {"rev-vdW-DF2": 0.09, "r²SCAN+rVV10": 0.2, "optB88-vdW": 0.1, "RPBE": 0.2}}, "top_above_the_free_molecule_eV": {"covered": {"rev-vdW-DF2": -0.2, "r²SCAN+rVV10": -0.11, "optB88-vdW": -0.27, "RPBE": 0.77, "range": "1.04 eV, 308% of their mean size (0.16 eV without RPBE)", "signs": "differ, but only by RPBE's"}, "clean": {"rev-vdW-DF2": -0.57, "r²SCAN+rVV10": -0.47, "optB88-vdW": -0.62, "RPBE": 0.62}}, "top_above_the_products_eV": {"covered": {"rev-vdW-DF2": 1.52, "r²SCAN+rVV10": 1.77, "optB88-vdW": 1.38, "RPBE": 1.42, "range": "0.39 eV, 26% of their mean size (0.39 eV without RPBE)"}, "clean": {"rev-vdW-DF2": 1.7, "r²SCAN+rVV10": 1.67, "optB88-vdW": 1.67, "RPBE": 1.53}}, "reaction_energy_eV": {"covered": {"rev-vdW-DF2": -1.13, "r²SCAN+rVV10": -1.3, "optB88-vdW": -0.95, "RPBE": -0.96, "range": "0.35 eV, 32% of their mean size (0.35 eV without RPBE)", "signs": "agree"}, "clean": {"rev-vdW-DF2": -1.62, "r²SCAN+rVV10": -1.47, "optB88-vdW": -1.57, "RPBE": -1.33}}, "rise_of_the_top_from_the_clean_face_eV": {"rev-vdW-DF2": 0.37, "r²SCAN+rVV10": 0.36, "optB88-vdW": 0.35, "RPBE": 0.15, "range": "0.22 eV, 72% of their mean size (0.02 eV without RPBE)", "signs": "agree"}, "rates": {"about": "By transition-state theory, at kT/h over the highest in free energy of the top and the two sides, with no tunnelling, diffusion or count of equivalent paths. Where two fragments meet, a constant is per site, and is to be multiplied by both coverages. The adsorbate's atoms vibrate harmonically on a rigid slab, with imaginary modes and those under 50 cm⁻¹ raised to that, which understates the entropy of what is loosely bound. They leave out the layer's own vibrations and the entropy of its arrangements.", "°C": [200, 300, 400], "forward": {"rev-vdW-DF2_zero_point_change_to_the_top_eV": -0.02, "rev-vdW-DF2_prefactor_over_the_top_at_300_°C_per_s": "2.8e+12", "log10_rate_constant_per_s": {"rev-vdW-DF2": [8.5, 9.2, 9.7], "r²SCAN+rVV10": [7.6, 8.4, 9.1], "optB88-vdW": [8.0, 8.8, 9.4], "RPBE": [7.6, 8.5, 9.1], "range": [0.9, 0.8, 0.6], "range_without_RPBE": [0.9, 0.8, 0.6]}}, "backward": {"rev-vdW-DF2_zero_point_change_to_the_top_eV": -0.01, "rev-vdW-DF2_prefactor_over_the_top_at_300_°C_per_s": "1.6e+12", "log10_rate_constant_per_s": {"rev-vdW-DF2": [-3.9, -1.1, 0.9], "r²SCAN+rVV10": [-6.6, -3.3, -1.0], "optB88-vdW": [-2.4, 0.2, 2.0], "RPBE": [-2.9, -0.2, 1.6], "range": [4.2, 3.5, 3.0], "range_without_RPBE": [4.2, 3.5, 3.0]}}, "from_the_gas": {"about": "Of an ideal gas that is trapped at every collision, and then either leaves or takes this step, on 15 sites a nm².", "collisions_per_site_and_s_at_10_Pa": [4300.0, 3900.0, 3600.0], "log10_chance_per_collision": {"rev-vdW-DF2": [-2.5, -2.7, -2.8], "r²SCAN+rVV10": [-3.5, -3.5, -3.5], "optB88-vdW": [-1.7, -2.0, -2.2], "RPBE": [-12.8, -11.2, -10.0], "range": [11.1, 9.2, 7.8], "range_without_RPBE": [1.8, 1.5, 1.3]}}}, "in_rev-vdW-DF2": {"apart": {"SiBr4*": "no bond to the slab", "Br*": "Br to 1 Si", "SiBr3*": "Si to 1 Si"}, "along_the_path": {"before": {"eV_against_the_top_on_the_structures_mesh": -0.34, "parting_Si2–Br3_Å": 2.22, "bonded": "no bond to the slab"}, "top": {"eV_against_the_top_on_the_structures_mesh": 0.0, "parting_Si2–Br3_Å": 2.28, "bonded": "Si to 1 Si"}, "after": {"eV_against_the_top_on_the_structures_mesh": -1.03, "parting_Si2–Br3_Å": 3.77, "bonded": "Si to 1 Si; Br to 1 Si"}}, "at_the_top": {"bonds_to_the_slab_Å": {"Si2–Si(l)": [2.82]}, "own_bonds_Å": {"Br1–Si2": 2.29, "Si2–Br3": 2.28, "Si2–Br4": 2.25, "Si2–Br5": 2.27}, "bader_charge_e": -0.21, "bader_charges_e": {"Br1": -0.59, "Si2": 2.19, "Br3": -0.6, "Br4": -0.62, "Br5": -0.59}, "work_function_eV": {"the_layer_alone": 4.67, "with_it": 5.16}, "wavenumbers_cm-1": "57i 11 16 20 37 47 83 84 91 124 125 189 367 402 415", "structure_Å": "Br1 0.00 0.00 4.24; Si2 2.19 -0.24 4.84; Br3 3.58 1.48 4.30; Br4 1.99 0.10 7.06; Br5 3.16 -2.30 4.85; Si(l) 2.29 -0.70 2.06"}}, "notes": ["SiBr4* is bound differently on the clean face (Br to 1 Mo (×2)), so the two faces' values are of unlike states.", "SiBr4* is taken as it lands from the gas, with no full bond from its Si to the slab. A form with one may be much lower, and may be the one in which it lands on another face.", "On the clean face, the reactants are still whole on both sides of the saddle, so it only changes how they're bound.", "In RPBE the reactant lies above the free molecule at this structure, so barriers and rates from that state mean little there."], "doubts": ["Some of these results are doubtful; see the notes after them."], "notes_on_the_results": {"doubts": ["Br* moves distant atoms of the slab or the layer by up to 0.55 Å, so its energy may include a change of the face itself."]}, "run_times": ["a search for a fragment's layers with the learned potential PET-MAD (104 atoms): 2,033 s on 16 vCPUs (AMD EPYC).", "anneals by molecular dynamics, and relaxations with a learned potential, and not DFT (88 atoms): 132 s on one shared H100.", "relaxations with a learned potential, and not DFT (88 atoms): 1 s on one shared H100.", "rev-vdW-DF2 relaxation of a slab in our DFT code, 4 runs (88 atoms): 68 to 105 s each on 16 vCPUs (AMD EPYC).", "rev-vdW-DF2 single point on a slab in our DFT code, with a search for lower electronic states, 4 runs (88 to 93 atoms): 33 to 772 s each on 16 vCPUs (AMD EPYC, Intel Xeon).", "a search for a fragment's poses with the learned potential PET-MAD (93 atoms): 687 s on 16 vCPUs (AMD EPYC).", "a search for a step's saddles with the learned potential PET-MAD (93 atoms): 2,095 s on 16 vCPUs (Intel Xeon).", "rev-vdW-DF2 search for a saddle and its ends in our DFT code, with the learned potential PET-MAD choosing the steps (93 atoms): 1,481 s on 16 vCPUs (Intel Xeon).", "r²SCAN+rVV10 single point on a slab in our DFT code, with a search for lower electronic states, 2 runs (88 to 93 atoms): 497 to 518 s each on 16 vCPUs (Intel Xeon).", "optB88-vdW single point on a slab in our DFT code, with a search for lower electronic states, 2 runs (88 to 93 atoms): 125 to 126 s each on 16 vCPUs (Intel Xeon).", "RPBE single point on a slab in our DFT code, with a search for lower electronic states, 2 runs (88 to 93 atoms): 60 to 126 s each on 16 vCPUs (Intel Xeon).", "rev-vdW-DF2 force constants of an adsorbate by finite differences in our DFT code (93 atoms): 491 s on 16 vCPUs (AMD EPYC)."]}